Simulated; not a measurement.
{"formula": "Lu2HgO4", "space_group": "C2/m", "property": "relaxed structure and formation energy", "method": {"name": "r²SCAN", "program": "dft", "known_error": "On oxides and halides in our tests, it missed measured formation enthalpies by 0.07 eV per atom and volumes by 1% on average. Its competing phases and elements may have used any of our builds. Put on one zero, their energies agreed within 0.13 meV per atom in nine of ten, but about one magnetic run in fifty ended in another state."}, "notes": ["A learned potential took the relaxation's first steps, and DFT finished it. No distortion of lower symmetry was looked for, except any that an order of spins or orbitals brings, so the crystal may be unstable against one.", "The values with spin–orbit coupling rest on a further run, with no atom moved. All the others leave it out.", "The hull is built from a list of measured and predicted phases of these elements, in the same method. Most of those were relaxed by a learned potential and then loosely by DFT, which in a few left the potential's cell as it was.", "A label such as Lu1 counts that element's sites, in the structure's order.", "Our list of phases has no other structure of this formula, so none was compared.", "The gap in r²SCAN is typically 20 to 30% too narrow, by our tests."], "structure": {"cell": {"a": 13.432, "b": 3.504, "c": 9.986, "beta": 123.26}, "sites": [["Lu", "4i", 0.1192, 0, 0.4637], ["Lu", "4i", 0.3412, 0, 0.1979], ["Hg", "4i", 0.3872, 0, 0.839], ["O", "4i", 0.0829, 0, 0.6524], ["O", "4i", 0.2656, 0, 0.3879], ["O", "4i", 0.298, 0, 0.9467], ["O", "4i", 0.4655, 0, 0.7178]], "relaxed_in": "r²SCAN", "before_relaxation": {"source": "a calculated one, made by putting other elements into a structure from the Materials Project or the Crystallography Open Database and relaxing it with the learned potential PET-OMat", "space_group": "C2/m", "cell": {"a": 13.513, "b": 3.513, "c": 10.024, "beta": 123.42}, "sites": [["Lu", "4i", 0.1188, 0, 0.4648], ["Lu", "4i", 0.3421, 0, 0.1988], ["Hg", "4i", 0.3871, 0, 0.8389], ["O", "4i", 0.0826, 0, 0.652], ["O", "4i", 0.2675, 0, 0.3893], ["O", "4i", 0.2967, 0, 0.9472], ["O", "4i", 0.4661, 0, 0.7159]]}}, "values": {"formation_energy_eV_per_atom": -2.855, "energy_above_hull_meV_per_atom": 17, "cohesive_energy_eV_per_atom": 5.78, "band_gap_eV": 2.48, "gap_is_direct": false, "least_direct_gap_eV": 2.49, "density_g_per_cm3": 10.39, "volume_Å3_per_atom": 14.04, "magnetic_order": "none", "formation_energy_with_spin_orbit_eV_per_atom": -2.857, "band_gap_with_spin_orbit_eV": 2.42, "least_direct_gap_with_spin_orbit_eV": 2.45, "dimensions_of_bonding": 3, "is_polar": false, "nearest_neighbours_Å": {"Hg–O": 1.99, "Lu–O": 2.16}, "neighbours": {"Lu1 and Lu2": "7 O at 2.16 to 2.60 Å", "Hg": "4 O (1 at 1.99, 1 at 2.00 and 2 at 2.70 Å, the nearest two 176° apart) [HgO₄, with angles of 81, 84, 93 and 176°]", "O1": "4 Lu (2 at 2.16, 1 at 2.19 and 1 at 2.29 Å)", "O2": "4 Lu (2 at 2.27, 1 at 2.46 and 1 at 2.60 Å) and 2 Hg at 2.70 Å", "O3 and O4": "1 Hg at 1.99 to 2.00 Å and 3 Lu at 2.24 to 2.39 Å"}, "shortest_distances_of_other_pairs_Å": {"Hg–Hg": 2.97, "Lu–Hg": 3.37, "Lu–Lu": 3.5}, "lowest_mixture_of_other_formulas": [{"formula": "Lu2O3", "space_group": "Ia-3", "share_of_atoms": 0.714, "formation_energy_eV_per_atom": -3.86, "structure_is_from": "the Materials Project"}, {"formula": "HgO", "space_group": "Pnma", "share_of_atoms": 0.286, "formation_energy_eV_per_atom": -0.403, "structure_is_from": "the Materials Project"}], "energy_above_that_mixture_meV_per_atom": 17}, "notes_on_the_results": {"notes": ["Through its 7 O, Lu1 shares edges with 9 Lu and 3 Hg, and corners with 1 Lu and 2 Hg. Through its 7 O, Lu2 shares edges with 8 Lu and 2 Hg, and corners with 1 Lu and 2 Hg. Through its 4 O, Hg shares edges with 5 Lu, and corners with 4 Lu and 2 Hg (Hg–O–Hg 81°).", "The formation energy is relative to hcp Lu (ferromagnetic in r²SCAN, unlike the real metal; the moments lower that metal by about 25 meV per Lu atom), solid Hg and O₂ molecules.", "The relaxed crystal is itself among the listed phases, one built by analogy with a form of Ho₂HgO₄.", "No moments survive from a start with parallel spins.", "The band gap is indirect, from a point near k = (0.08, 0, 0.25) to Γ. At their nearest, the two edges' k-points lie 0.22 Å⁻¹ apart. The least direct gap lies at Γ. Here k is in the reciprocal axes of the conventional cell."]}, "run_times": {"relaxation_and_ground_state": ["The learned potential PET-MAD, first guess at the structure, which DFT may not use (14 atoms): 16 s on 4 vCPUs (AMD EPYC).", "r²SCAN single point, 2 runs (14 atoms): 5 s (36 k-points) and 10 s (54 k-points, spin-polarised) on 4 vCPUs (AMD EPYC).", "r²SCAN single point (14 atoms, 225 k-points): 15 s on 16 vCPUs (Intel Xeon).", "r²SCAN relaxation (14 atoms, 54 k-points, 6 steps): 8 s on 16 vCPUs (AMD EPYC).", "r²SCAN single point with band energies, 2 runs (14 atoms, 54 k-points): 8 s (bands at 16 k-points) and 29 s (bands at 106 k-points) on 4 vCPUs.", "r²SCAN+SOC single point with band energies (14 atoms, 36 k-points, bands at 10 k-points): 16 s on 16 vCPUs (AMD EPYC).", "Together these used 15 vCPU-minutes."]}}